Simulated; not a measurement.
{"fragment": "AlH2(N(CH3)3)", "formula": "AlC3H11N", "face": "Al₃Ta(110)", "about": "Part of a network of reactions for the thermal atomic layer deposition of Al3Ta on itself. The slab was cut from the crystal at rev-vdW-DF2's lattice (a = 3.846, c = 8.550 Å), and is 8.1 Å thick, with its lowest 57% of atoms held and Al outermost. In rev-vdW-DF2 it had the lowest surface energy of 23 endings of 9 low-index faces that aren't polar, each in its smallest cell, at chemical potentials midway between those of the film's equilibria with its two neighbouring solids. In rev-vdW-DF2's tests of this slab with Cl, CO and an adatom, a finer k-mesh than the energies' moved an energy of adsorption by up to 0.01 eV (0.7%), a wider cell (where the site was the same) by 0.01 eV (0.6%), and more held layers by 0.04 eV (2.3%), where the percentages are of those energies' mean size.", "method": "Plane-wave PAW DFT. rev-vdW-DF2 made the structures and vibrations, from starts that learned potentials proposed, and r²SCAN+rVV10, optB88-vdW and RPBE are single points on those structures. optB88-vdW is close kin to rev-vdW-DF2, so their agreement shows little, and RPBE has no dispersion, so it binds large fragments too weakly. A star marks what is adsorbed. Each fragment is alone in its cell on a clean face, where a film that grows is crowded and rough. Energies are electronic, with no zero-point energy unless they say so. The slab is Al66Ta18, with its lowest 48 atoms held, in a cell of 1.40 nm² by 27.5 Å, with a dipole correction. Its k-mesh is 2×2 shifted for structures and 3×3 for energies, which are extrapolated from a Gaussian smearing of 0.2 eV. Each energy had a search for lower electronic states. rev-vdW-DF2's also tested for a magnet, and the other methods have spin only where it found one. Free molecules and solids were relaxed in rev-vdW-DF2 too, in cells and meshes of their own, and each method has one cutoff for them and the slab. Atoms count as bonded within 1.22 times the sum of their covalent radii plus 0.1 Å, and hollows of different stacking aren't told apart. Wavenumbers are with the slab held still, so by the reduced mass the stretch of a bond to one of its atoms is too low, by up to about half where that atom is much the lighter.", "search": "The learned potential PET-MAD relaxed 112 starts, which were made by docking it at random sites. It then tried 96 changes to the lowest. Another learned potential relaxed 144 more starts. DFT relaxed 5 of the proposed structures.", "known_errors": ["Against 9 binding energies of H, O and small molecules on Ru, Rh and Ir, derived from measurements, the mean absolute error was 0.33 eV (29% of the mean size) in rev-vdW-DF2, 0.49 (43%) in r²SCAN+rVV10, 0.33 (29%) in optB88-vdW and 0.29 (25%) in RPBE. In rev-vdW-DF2, all of them were too strong. RPBE's error is mostly that of NH₃ and two alkanes, which it binds too weakly or not at all. In rev-vdW-DF2, 7 differences between them of over 0.2 eV (0.61 on average) were 25% off, and 100% had the right sign. So rev-vdW-DF2 missed our pass mark (0.2 eV and 25%, with differences under 50% off and 85% right in sign). Trends between faces are barely tested. No measured case had a halogen, a precursor or a large ligand, or was on Mo or a compound.", "In all 26 whole reactions that were checked against tabulated enthalpies (of metal halides, carbonyls and RuO₄), all four methods put the way from the gaseous precursor to the film too far uphill, by a mean 1.6 to 1.9 eV a molecule (47% to 57% of the mean size). Their spread doesn't show this error, and how it's shared among the steps is unknown.", "A random 75 early fragments were searched again, about three times as hard and from another seed. In rev-vdW-DF2 that found a state over 0.1 eV lower (3% of a mean formation energy) in 6 of them, by at most 0.8 eV. The larger ones among them had had about 50 to 65 starts on PET-MAD, where later ones have 112."], "first_starts_that_became_something_else_on_PET-MAD": {"AlH(N(CH3)3)* + H*": 16}, "formation_energy_eV": {"reaction": "Al(solid) + 3 CH4(g) + NH3(g) → AlH2(N(CH3)3)* + 2 H2(g)", "rev-vdW-DF2": 1.28, "r²SCAN+rVV10": 1.4, "optB88-vdW": 1.17, "RPBE": 2.77, "range": "1.60 eV, 97% of their mean size (0.23 eV without RPBE)", "signs": "agree"}, "in_rev-vdW-DF2": {"bonded": "Al to 2 Al and 1 Ta; H to 1 Al (×2)", "bonds_to_the_slab_Å": {"Al1–Ta(s)": [2.66], "Al1–Al(s)": [2.66, 2.66], "H15–Al(s)": [1.86], "H16–Al(s)": [1.86]}, "own_bonds_Å": {"Al1–N6": 2.08, "C2–N6": 1.49, "N6–C7": 1.49, "N6–C11": 1.49, "Al1–H15": 1.76, "Al1–H16": 1.75}, "bader_charge_e": -0.3, "bader_charges_e": {"Al1": 1.44, "C2": 0.28, "N6": -1.12, "C7": 0.27, "C11": 0.27}, "work_function_eV": {"clean": 4.01, "with_it": 2.8}, "d_band_centre_of_the_bonded_atoms_when_clean_eV": 0.47, "largest_move_of_a_slab_atom_Å": 0.12, "wavenumbers_cm-1": "31 58 65 122 165 167 247 258 283 300 305 349 413 415 480 498 591 800 955 974 983 1032 1072 1082 1095 1211 1221 1227 1257 1266 1386 1387 1421 1426 1427 1434 1450 1450 1462 2914 2917 2930 2990 2992 3016 3025 3027 3048", "poses_and_their_eV_above_it_on_the_structures_mesh": [["Al to 2 Al and 1 Ta; H to 1 Al (×2)", 0.0], ["Al to 3 Al and 1 Ta; H to 1 Al (×2)", 0.0], ["Al to 2 Al and 1 Ta; H to 1 Al (×2)", 0.04]], "structure_Å": "Al1 0.00 0.00 1.34; C2 -0.12 0.03 4.24; H3 -0.72 0.95 4.11; H4 0.34 0.03 5.24; H5 -0.78 -0.84 4.13; N6 0.94 -0.01 3.20; C7 1.74 -1.25 3.38; H8 2.17 -1.28 4.40; H9 2.55 -1.27 2.64; H10 1.09 -2.13 3.23; C11 1.82 1.17 3.35; H12 1.24 2.09 3.19; H13 2.26 1.18 4.37; H14 2.63 1.12 2.61; H15 -0.91 1.43 1.80; H16 -0.92 -1.42 1.80; Ta(s) 0.54 0.01 -1.27; Al(s) -0.88 2.19 0.11; Al(s) -0.88 -2.18 0.10"}, "run_times": ["a search for a fragment's poses with the learned potential PET-MAD (100 atoms): 630 s on 16 vCPUs (AMD EPYC).", "relaxations with a learned potential, and not DFT (100 atoms): 47 s on one shared H100.", "rev-vdW-DF2 relaxation of a slab, 6 runs (84 to 100 atoms): 35 to 766 s each on 16 vCPUs (AMD EPYC, Intel Xeon).", "rev-vdW-DF2 single point on a slab, with a search for lower electronic states, 4 runs (84 to 100 atoms): 17 to 335 s each on 16 vCPUs (AMD EPYC).", "r²SCAN+rVV10 single point on a slab, with a search for lower electronic states, 2 runs (84 to 100 atoms): 101 to 121 s each on 16 vCPUs (AMD EPYC).", "optB88-vdW single point on a slab, with a search for lower electronic states, 2 runs (84 to 100 atoms): 38 to 54 s each on 16 vCPUs (AMD EPYC).", "RPBE single point on a slab, with a search for lower electronic states, 2 runs (84 to 100 atoms): 40 to 43 s each on 16 vCPUs (AMD EPYC).", "rev-vdW-DF2 force constants of an adsorbate by finite differences in the DFT code, 3 runs (100 atoms): 526 to 985 s each on 16 vCPUs (AMD EPYC, Intel Xeon)."]}